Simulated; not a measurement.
{"formula": "Cs5RbZnCoO5", "space_group": "Cm", "property": "refractive index and optical absorption", "method": {"name": "r²SCAN+U+rVV10 by independent particles, moved to HSE06's gap, without excitons, local fields, phonons or spin–orbit coupling", "program": "dft", "known_error": "We have no test on magnets, and in our tests on 54 other crystals with direct gaps over 1.2 eV, it missed the refractive index measured below the gap by 3% on average."}, "notes": ["In a magnet one shift for all transitions is crude, and those within an ion's own shell, which colour many such crystals, are missing.", "The onsets share the error of HSE06's gap. In our tests on 44 magnetic insulators of 3d metals, HSE06 missed the measured gap, mostly an edge of absorption, by 0.7 eV on average, and was usually too wide.", "The remaining notes are on the crystal's structure and ground state.", "In our tests on oxides, the gap in r²SCAN with a U missed measured ones by 0.5 eV on average, and was about as often too wide as too narrow.", "r²SCAN+U+rVV10 can choose the wrong magnetic order, or give one to a crystal that really has none."], "caution": "The crystal's structure or ground state is in some doubt; see the notes after the results.", "structure": {"cell": {"a": 7.47, "b": 12.077, "c": 7.198, "beta": 98.28}, "sites": [["Cs", "2a", 0, 0, 0], ["Cs", "4b", 0.1476, 0.2955, 0.804], ["Cs", "4b", 0.1661, 0.2563, 0.3068], ["Rb", "2a", 0.2692, 0, 0.6545], ["Zn", "2a", 0.8562, 0, 0.4743], ["Co", "2a", 0.4558, 0, 0.1077], ["O", "2a", 0.7004, 0, 0.2397], ["O", "4b", 0.3546, 0.1328, 0.0313], ["O", "4b", 0.4528, 0.3677, 0.5858]], "relaxed_in": "r²SCAN+U+rVV10 (U = 2.3 eV on Co)", "starting_structure": "a calculated one from the Open Quantum Materials Database"}, "values": {"refractive_index_at_long_wavelengths": 1.87, "electronic_permittivity": 3.48, "refractive_index_at_589_nm": 1.94, "refractive_index_at_589_nm_by_polarisation": {"at 35° from a": 1.9, "along b": 1.94, "at 43° from c": 1.97}, "birefringence_at_long_wavelengths": 0.05, "birefringence_at_589_nm": 0.071, "abbe_number": null, "onset_of_direct_absorption_at_1_per_μm_eV": 2.84, "onset_above_band_gap_eV": 0.45, "onset_of_direct_absorption_at_10_per_μm_eV": 3.65, "direct_absorption_at_589_nm_per_μm": 0, "efficiency_of_an_ideal_solar_cell_0.5_μm_thick_by_direct_absorption_percent": 5.5}, "ground_state": {"method": "r²SCAN+U+rVV10", "program": "dft", "energy_above_hull_meV_per_atom": 21, "magnetic_order": "ferromagnetic", "kind_of_order_is_decided_in_this_method": false}, "notes_on_the_results": {"notes": ["Every transition is moved up by 0.78 eV, which makes the least direct gap 2.63 eV, as in HSE06. The band gap in HSE06 is 2.38 eV, and without a phonon or the flip of a spin nothing is absorbed between the two.", "The transition across r²SCAN+U+rVV10's least direct gap, at Γ, is weak: its Kane energy 2|p|²/m is 0.01 eV, as a mean over polarisations. The first transition at that point whose mean Kane energy is 1 eV or more lies 2.25 eV higher.", "Some polarisation reaches 1 per μm at 2.75 eV, and at 3.12 eV all of them do, a spread of 0.38 eV. The first polarisation lies at 44° from a and the last at 40° from a, 84° apart.", "Up to 10 eV, the mean ε₂, smoothed by 0.1 eV, has peaks of 0.91 at 3.5 eV, 2.6 at 5.4 eV and 2.6 at 6.9 eV.", "The mean index rises by 0.0710 from 656 to 486 nm, for an Abbe number of 13.2, which doesn't count, since the crystal absorbs at or near those wavelengths.", "Sunlight (AM1.5G) offers 7.7 mA/cm² above the band gap of 2.38 eV, of which a film 500 nm thick on a mirror, with no reflection at its front, absorbs 2.9 by direct transitions. With only the radiative loss of a perfect absorber with that gap, a film's efficiency would be 5.5%.", "The remaining notes are on the crystal's structure and ground state.", "The lowest calculated mixture of competing phases rests on the fitted energy of Co, with which that metal's compounds are usually off by 0.1 eV for each of its atoms, and seldom by over 0.3. Alloys and other metal-rich compounds of Co are left out in r²SCAN+U+rVV10, and one of them might lower the mixture.", "The magnetic order is undecided, since the lowest states are too close to rank with confidence. The spins lie 7.1 Å or more apart and hardly couple, so they would be paramagnetic at all but the lowest temperatures.", "The gap depends on the order: in r²SCAN+U+rVV10 and on the same k-points, another state, with opposed spins and no net moment, has a gap that is 0.10 eV wider."]}, "run_times": {"this_property": ["HSE06 single point with band energies (13 atoms, 3×3×3 k-mesh, bands at 5 k-points, spin-polarised): 27 s on 16 vCPUs (AMD EPYC).", "r²SCAN+U+rVV10 single point with independent-particle optics (13 atoms, 128 k-points, 64-point k-mesh for the optics, 122 bands, k·p interpolation between the k-points, spin-polarised): 44 s on 16 vCPUs (AMD EPYC).", "r²SCAN+U+rVV10 single point with independent-particle optics (13 atoms, 128 k-points, 1 k-point for the optics, 28 empty bands, spin-polarised): 45 s on 16 vCPUs (AMD EPYC).", "Together these used 31 vCPU-minutes."]}}